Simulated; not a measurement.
{"formula": "TlAc3Se2", "space_group": "Immm", "property": "band gap", "method": {"name": "HSE06, without phonons or spin–orbit coupling, but for the values that name the coupling", "program": "dft", "known_error": "In our tests HSE06 closed several narrow gaps, of up to 0.3 eV, and an optical one of 0.75 eV. A zero can also be false where the real crystal has a lower symmetry."}, "notes": ["The calculation keeps the crystal's symmetry, so it could miss a gap that needs orbitals or charges to order, or atoms to pair."], "values": {"band_gap_eV": 0.0, "band_gap_with_spin_orbit_eV": 0.0}, "structure": {"cell": {"a": 4.501, "b": 6.486, "c": 14.004}, "sites": [["Tl", "2a", 0, 0, 0], ["Ac", "2d", 0.5, 0, 0.5], ["Ac", "4j", 0.5, 0, 0.1738], ["Se", "4i", 0, 0, 0.3348]], "relaxed_in": "r²SCAN+rVV10", "starting_structure": "a calculated one from the Alexandria database"}, "ground_state": {"method": "r²SCAN+rVV10", "program": "dft", "energy_above_hull_meV_per_atom": 17, "band_gap_eV": 0.0, "band_gap_with_spin_orbit_eV": 0.0, "magnetic_order": "none"}, "notes_on_the_results": {"notes": ["When HSE06 is made self-consistent with spin–orbit coupling, there is still no gap."]}, "run_times": {"this_property": ["HSE06 single point with band energies (6 atoms, 72 k-points, bands at 5 k-points): 20 s on 16 vCPUs (AMD EPYC).", "r²SCAN+SOC single point with band energies (6 atoms, 135 k-points, with a search for the band edges over many further k-points): 1.9 min on 16 vCPUs (AMD EPYC).", "HSE06+SOC single point with band energies (6 atoms, 72 k-points, bands at 3 k-points): 2.8 h on 8 vCPUs (AMD EPYC).", "r²SCAN single point, 2 runs (6 atoms): 5 s (48 k-points) and 19 s (480 k-points) on 4 vCPUs (AMD EPYC).", "r²SCAN single point with band energies (6 atoms, 240 k-points, bands at 193 k-points): 8 s on 16 vCPUs (AMD EPYC).", "Together these used 23 vCPU-hours."]}}